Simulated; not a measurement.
{"formula": "Zr2Ru5ZnB2", "space_group": "P4/mbm", "property": "relaxed structure and formation energy", "method": {"name": "r²SCAN", "program": "dft", "known_error": "On alloys and other crystals with few anions or none in our tests, it missed measured formation enthalpies by 0.05 eV per atom and volumes by 1.5% on average. Its competing phases and elements may have used any of our builds. Put on one zero, their energies agreed within 0.13 meV per atom in nine of ten, but about one magnetic run in fifty ended in another state."}, "notes": ["A learned potential took the relaxation's first steps, and DFT finished it. No distortion of lower symmetry was looked for, except any that an order of spins or orbitals brings, so the crystal may be unstable against one.", "The hull is built from a list of measured and predicted phases of these elements, in the same method. Most of those were relaxed by a learned potential and then loosely by DFT, which in a few left the potential's cell as it was.", "In our tests the cohesive energies of 22 transition metals missed by 0.4 eV per atom on average, and a compound carries its elements' errors in proportion.", "The states at the Fermi level are averaged over about 0.1 eV.", "A label such as Ru1 counts that element's sites, in the structure's order.", "Our list of phases has no other structure of this formula, so none was compared."], "values": {"formation_energy_eV_per_atom": -0.571, "energy_above_hull_meV_per_atom": 0, "cohesive_energy_eV_per_atom": 6.24, "band_gap_eV": 0.0, "states_at_fermi_level_per_eV_per_atom": 0.71, "unenhanced_sommerfeld_coefficient_mJ_per_K2_per_mol_of_atoms": 1.68, "density_g_per_cm3": 9.67, "volume_Å3_per_atom": 13.3, "magnetic_order": "none", "dimensions_of_bonding": 3, "is_polar": false, "nearest_neighbours_Å": {"Ru–B": 2.19, "Ru–Zn": 2.61, "Zr–B": 2.62}, "neighbours": {"Zr": "3 B (1 at 2.62 and 2 at 2.83 Å), 10 Ru (2 at 2.77, 4 at 2.84 and 4 at 2.95 Å) and 2 Zr at 3.08 Å", "Ru1": "4 B at 2.26 Å, 6 Ru (4 at 2.73 and 2 at 3.08 Å) and 4 Zr at 2.77 Å", "Ru2": "2 B at 2.19 Å (89° apart), 2 Zn at 2.61 Å, 6 Ru at 2.73 to 3.08 Å and 4 Zr (2 at 2.84 and 2 at 2.95 Å)", "Zn": "8 Ru at 2.61 Å [cube]", "B": "6 Ru (4 at 2.19 and 2 at 2.26 Å) and 3 Zr (1 at 2.62 and 2 at 2.83 Å)"}, "shortest_distances_of_other_pairs_Å": {"Zn–Zn": 3.08, "Zr–Zn": 3.43}, "lowest_mixture_of_other_formulas": [{"formula": "Zr3Ru5B2", "space_group": "P4/mbm", "share_of_atoms": 0.5, "formation_energy_eV_per_atom": -0.678, "structure_is_from": "Alexandria"}, {"formula": "Zr2Ru5B4", "space_group": "Pbam", "share_of_atoms": 0.275, "formation_energy_eV_per_atom": -0.605, "structure_is_by_analogy": true}, {"formula": "RuZn3", "space_group": "I4/mmm", "share_of_atoms": 0.133, "formation_energy_eV_per_atom": -0.175, "structure_is_from": "the Materials Project"}, {"formula": "Ru", "share_of_atoms": 0.092}], "energy_above_that_mixture_meV_per_atom": -42}, "structure": {"cell": {"a": 9.291, "c": 3.082}, "sites": [["Zr", "4g", 0.1752, 0.6752, 0], ["Ru", "2c", 0, 0.5, 0.5], ["Ru", "8j", 0.0718, 0.2153, 0.5], ["Zn", "2a", 0, 0, 0], ["B", "4g", 0.3747, 0.8747, 0]], "relaxed_in": "r²SCAN", "before_relaxation": {"source": "a calculated one from the Alexandria database", "space_group": "P4/mbm", "cell": {"a": 9.367, "c": 3.11}, "sites": [["Zr", "4g", 0.1754, 0.6754, 0], ["Ru", "2c", 0, 0.5, 0.5], ["Ru", "8j", 0.0716, 0.2163, 0.5], ["Zn", "2a", 0, 0, 0], ["B", "4g", 0.3747, 0.8747, 0]]}}, "notes_on_the_results": {"notes": ["The formation energy is relative to ω-Zr (lower in r²SCAN than its usual form), hcp Ru, hcp Zn and α-rhombohedral B.", "The relaxed crystal is itself among the listed phases, one from Alexandria.", "No lower state came from starting with parallel or opposed spins."]}, "run_times": {"relaxation_and_ground_state": ["The learned potential PET-MAD, first guess at the structure, which DFT may not use (20 atoms): 13 s on 4 vCPUs (AMD EPYC).", "r²SCAN single point, 7 runs (20 atoms): from 12 s (112 k-points, light settings) to 31 s (112 k-points, spin-polarised, light settings) on 4 vCPUs, summing to 2.7 min.", "r²SCAN single point, 6 runs: from 10 s (20 atoms, 112 k-points, spin-polarised, light settings) to 28 s (40 atoms, 72 k-points, spin-polarised, light settings) on 16 vCPUs (AMD EPYC), summing to 1.9 min.", "r²SCAN relaxation, 2 runs (20 atoms): 15 s (144 k-points, 6 steps) and 16 s (324 k-points, 3 steps) on 16 vCPUs (AMD EPYC).", "r²SCAN single point with band energies (20 atoms, 162 k-points, bands at 114 k-points): 18 s on 16 vCPUs (AMD EPYC).", "Together these used 56 vCPU-minutes."]}}